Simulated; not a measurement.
{"formula": "KNaIrBr6", "space_group": "P312", "property": "electric field gradients and quadrupole couplings", "method": {"name": "r²SCAN+rVV10", "program": "dft", "known_error": "These runs use the DFT code's usual PAW data, as the ground state did."}, "notes": ["The gradients are for atoms at rest. Vzz is the tensor's principal value of largest size. A coupling is the size of eQVzz/h, for the isotope's tabulated quadrupole moment Q (Stone, IAEA, INDC(NDS)-0833, 2021).", "Spin–orbit coupling is left out, which can move the gradients at and beside Ir. In our tests it moved some heavy elements' by next to nothing, and Bi's in Bi₂Se₃ by over half.", "The gradients are those of the magnetic state, whose order, uneven filling of the orbitals or slight distortion can give a site a gradient or an asymmetry that the structure's symmetry forbids. Where it makes a site's atoms differ, the largest is given. An NQR line leaves out the hyperfine field of that order, which would split it.", "The gradient at Ir depends on how its open d shell is filled, which spin–orbit coupling, left out here, can change. In our tests on four salts of Fe with nearly degenerate d orbitals, the splittings were mostly 1.6 to 3 times too large.", "The remaining notes are on the crystal's structure and ground state.", "Without a U, r²SCAN+rVV10 can turn an insulating oxide or halide with moments into a metal.", "The magnetic orders were compared without spin–orbit coupling, which is strong on Ir, and can change which is lowest.", "r²SCAN+rVV10 can give a metal moments that are too large, or that the real one lacks, and can choose the wrong order."], "caution": "Some of these results are doubtful; see the notes after them.", "values": {"sites": {"K": {"Vzz_1e21_V_per_m2": -0.52, "asymmetry": 0.0, "isotope": "39K", "quadrupole_coupling_size_MHz": 0.76, "highest_NQR_line_MHz": 0.38}, "Na": {"Vzz_1e21_V_per_m2": 0.43, "asymmetry": 0.0, "isotope": "23Na", "quadrupole_coupling_size_MHz": 1.08, "highest_NQR_line_MHz": 0.539}, "Ir": {"Vzz_1e21_V_per_m2": 17.5, "asymmetry": 0.0, "Vzz_axis": "along c", "isotope": "191Ir", "quadrupole_coupling_size_MHz": 346, "highest_NQR_line_MHz": 173}, "Br": {"Vzz_1e21_V_per_m2": 44.2, "asymmetry": 0.13, "isotope": "79Br", "quadrupole_coupling_size_MHz": 330, "highest_NQR_line_MHz": 165}}}, "structure": {"cell": {"a": 7.13, "c": 6.494}, "sites": [["K", "1a", 0, 0, 0], ["Na", "1d", "1/3", "2/3", 0.5], ["Ir", "1f", "2/3", "1/3", 0.5], ["Br", "6l", 0.3894, 0.0445, 0.7214]], "relaxed_in": "r²SCAN+rVV10", "starting_structure": "a calculated one from the Alexandria database"}, "ground_state": {"method": "r²SCAN+rVV10", "program": "dft", "energy_above_hull_meV_per_atom": 90, "magnetic_order": "ferromagnetic", "kind_of_order_is_decided_in_this_method": false}, "notes_on_the_results": {"notes": ["By Löwdin's projections in the DFT code, Ir's d orbitals hold 7.56 electrons, and dxy + dx²−y² − (dxz + dyz)/2 − dz² is +0.23, with z along the axis of Vzz. These counts move charge from anions to cations, so they compare only between sites with like neighbours, and to about 0.03 electron. A positive imbalance makes Vzz more positive, but uneven p orbitals, which aren't counted, often outweigh it.", "The gradient at Ir is less sure than the known error says.", "At K, Na and Br, a coarser mesh of k-points may change the gradient by up to a quarter, or by 0.04 × 10²¹ V/m² where it is small.", "The remaining notes are on the crystal's structure and ground state.", "The magnetic order is undecided, since the lowest states are too close to rank with confidence.", "The Ir ions lie on a symmetry axis and, by a rough count from the net moment, may have their d level partly filled. Uniform strains that split it led to no clearly lower state, but no run started from a Jahn–Teller distortion that alternates from ion to ion. So r²SCAN+rVV10 could have missed a gap that needs such a distortion, or an order of the orbitals or charges.", "We don't give the band gap with spin–orbit coupling, which is in doubt."]}, "run_times": {"this_property": ["r²SCAN+rVV10 single point with electric field gradients (9 atoms, 1,872 k-points, spin-polarised): 81 s on 16 vCPUs (Intel Xeon).", "r²SCAN+rVV10 single point with electric field gradients on a coarser k-mesh as a check (9 atoms, 768 k-points, spin-polarised): 4.7 min on 4 vCPUs (Intel Xeon).", "r²SCAN+rVV10 single point (9 atoms, 384 k-points, spin-polarised): 36 s on 16 vCPUs (Intel Xeon).", "Together these used 50 vCPU-minutes."]}}